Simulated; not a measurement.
{"formula": "MgMnS2", "space_group": "R3m", "property": "band gap", "method": {"name": "HSE06, without phonons or spin–orbit coupling", "program": "dft", "known_error": "In our tests on eight chalcogenides of divalent manganese, HSE06 missed the measured gap by 0.3 eV on average, and was about 1 eV too narrow in the one oxide."}, "notes": ["Whether the gap is direct is judged in the zone of the magnetic cell, which is 4 times as large as the crystal's primitive cell and folds its bands.", "Excitations within a partly filled d shell can absorb light far below this gap.", "The remaining notes are on the crystal's structure and ground state.", "r²SCAN can choose the wrong magnetic order, or give one to a crystal that really has none."], "caution": "The crystal's structure or ground state is in some doubt; see the notes after the results.", "values": {"band_gap_eV": 3.62, "gap_type": "indirect", "least_direct_gap_eV": 3.66}, "structure": {"cell": {"a": 3.968, "c": 19.458}, "sites": [["Mg", "3a", 0, 0, 0], ["Mn", "3a", 0, 0, 0.5], ["S", "3a", 0, 0, 0.3757], ["S", "3a", 0, 0, 0.8737]], "relaxed_in": "r²SCAN", "starting_structure": "a calculated one from the Alexandria database"}, "ground_state": {"method": "r²SCAN", "program": "dft", "energy_above_hull_meV_per_atom": 27, "band_gap_eV": 2.49, "magnetic_order": "antiferromagnetic"}, "notes_on_the_results": {"notes": ["The remaining notes are on the crystal's structure and ground state.", "A non-collinear magnetic order, of which none was calculated, is likely to be lower.", "In its magnetic order, a distortion shifts atoms by up to 0.02 Å, which is averaged out in the structure that is given."]}, "run_times": {"this_property": ["HSE06 single point with band energies (16 atoms, 3×3×3 k-mesh, bands at 7 k-points, spin-polarised): 78 s on 16 vCPUs (AMD EPYC)."]}}